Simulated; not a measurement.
{"formula": "Ag3MnCl6", "space_group": "P2_1/c", "property": "band gap", "method": {"name": "HSE06, without phonons or spin–orbit coupling", "program": "dft", "known_error": "We have no test on such magnets, and in our tests on 44 magnetic insulators of 3d metals HSE06 missed the measured gap by 0.7 eV on average."}, "notes": ["The least direct gap is taken within one spin.", "HSE06 can hold up moments and open a false gap in a compound that is really a metal, as many with one d electron or a mixed valence are.", "Coordinates of k are in the reciprocal axes of the conventional cell.", "The remaining notes are on the crystal's structure and ground state.", "r²SCAN+U can choose the wrong magnetic order, or give one to a crystal that really has none."], "caution": "The crystal's structure or ground state is in some doubt; see the notes after the results.", "structure": {"cell": {"a": 6.382, "b": 6.775, "c": 11.914, "beta": 121.31}, "sites": [["Ag", "2a", 0, 0, 0], ["Ag", "4e", 0.2007, 0.0894, 0.7361], ["Mn", "2d", 0.5, 0, 0.5], ["Cl", "4e", 0.1149, 0.188, 0.4328], ["Cl", "4e", 0.2388, 0.6888, 0.4173], ["Cl", "4e", 0.423, 0.0621, 0.2773]], "relaxed_in": "r²SCAN+U (U = 1.7 eV on Mn)", "starting_structure": "a calculated one from the Alexandria database"}, "values": {"band_gap_eV": 0.29, "gap_type": "indirect", "valence_top_at": "zone-boundary point k = (0.5, 0, 0)", "conduction_bottom_at": "zone-boundary point k = (0, 0.5, 0.5)", "least_direct_gap_eV": 0.43, "least_direct_gap_at": "zone-boundary point k = (0, 0.5, 0.5)", "sizes_of_the_largest_moments_within_atomic_spheres_μB": {"Mn": 4.37, "Ag": 0.32}}, "ground_state": {"method": "r²SCAN+U", "program": "dft", "energy_above_hull_meV_per_atom": 29, "band_gap_eV": 0.0, "magnetic_order": "ferromagnetic", "kind_of_order_is_decided_in_this_method": false}, "notes_on_the_results": {"notes": ["Both edges belong to the majority spin.", "The remaining notes are on the crystal's structure and ground state.", "The crystal's relaxation moved far from the starting structure.", "The magnetic order is undecided, since the lowest states are too close to rank with confidence.", "The crystal comes out as a metal with its U, which suits insulators: a U favours moments, and an order of charges or orbitals that would open a gap can be missed."]}, "run_times": {"this_property": ["HSE06 single point with band energies, 3 runs (20 atoms, 36 k-points, spin-polarised): from 74 s (bands at 5 k-points) to 2.2 min (bands at 10 k-points) on 32 vCPUs (Intel Xeon), summing to 5.0 min.", "PBEsol+U single point, 2 runs (20 atoms, 8 k-points, spin-polarised): 20 to 21 s each on 4 vCPUs (Intel Xeon).", "PBEsol+U search for the lowest filling of the orbitals (20 atoms, 8 k-points, spin-polarised, light settings): 54 s on 4 vCPUs (Intel Xeon).", "Together these used 2.8 vCPU-hours."]}}